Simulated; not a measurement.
{"material": "amorphous Si₃₇B₃₅H₂₈ at 2.081 g/cm³", "nominal_atomic_percent": {"B": 35.0, "H": 28.0, "Si": 37.0}, "how_its_cells_were_made": "Learned potentials (NEPs) cooled 6 melts of about 124 atoms (starting temperature 2100 to 2300 K) at 4.6 to 20 K/ps, at the stated density. Of several coolings of each, the amorphous one of lowest energy was annealed by the learned potential PET-MAD. The amorphous ones were 6 from NEP89. VASP, in r²SCAN+rVV10 without spin, then relaxed each glass's atoms at 0 K. Springs hindered gas molecules from forming while it was hot. The density is an input. So fast a quench leaves far more dangling bonds than a real film has, and the composition may really crystallise or unmix.", "cell": "Number 3 of 6. One cell's values scatter about the glass's.", "atoms_in_the_cell": {"B": 43, "H": 35, "Si": 46}, "structure": {"method": "A learned potential's quench, last relaxed in r²SCAN+rVV10 by our DFT code.", "cubic_cell_side_angstrom": 11.266, "positions_angstrom": {"B": [[6.63, 7.28, 7.99], [0.83, 5.91, 7.83], [4.95, 4.92, 8.19], [7.38, 1.5, 2.32], [6.43, 4.64, 9.16], [9.42, 9.27, 8.39], [9.25, 0.84, 4.85], [10.15, 10.21, 9.68], [10.96, 1.39, 7.25], [1.35, 4.55, 3.28], [8.51, 10.79, 9.04], [7.98, 6.28, 7.36], [6.55, 6.48, 6.42], [3.92, 0.95, 9.6], [2.97, 10.87, 0.85], [9.29, 1.85, 7.41], [7.44, 6.12, 9.0], [7.29, 4.9, 6.47], [4.34, 9.37, 10.03], [8.59, 1.44, 8.93], [0.08, 10.98, 6.86], [8.48, 10.21, 7.3], [9.58, 0.26, 6.42], [3.33, 10.51, 9.18], [3.95, 1.77, 6.05], [5.28, 0.73, 10.67], [2.19, 7.19, 4.17], [3.71, 1.19, 0.13], [5.56, 10.27, 10.94], [5.68, 6.23, 9.11], [5.04, 10.86, 9.35], [10.21, 1.98, 8.85], [7.86, 4.69, 8.11], [2.73, 9.68, 10.75], [2.7, 5.75, 3.23], [4.68, 11.2, 0.85], [9.72, 0.6, 9.93], [8.13, 0.55, 7.52], [10.03, 9.69, 6.77], [2.2, 5.42, 4.68], [5.12, 6.53, 7.45], [4.16, 9.58, 0.51], [5.49, 5.1, 6.52]], "H": [[4.09, 2.95, 6.17], [6.15, 1.53, 10.71], [7.03, 0.79, 7.13], [2.8, 7.88, 8.82], [5.16, 6.65, 10.09], [2.35, 10.88, 1.87], [3.82, 1.09, 7.02], [4.75, 4.87, 5.62], [8.99, 2.81, 6.79], [5.41, 3.6, 4.32], [10.9, 6.03, 7.79], [5.53, 9.5, 6.58], [6.63, 7.19, 5.36], [3.83, 1.88, 8.87], [7.9, 4.45, 5.55], [5.73, 10.83, 8.39], [6.63, 9.84, 11.23], [7.64, 10.43, 9.73], [9.68, 0.84, 11.09], [9.76, 5.26, 10.27], [5.18, 11.11, 2.02], [4.56, 8.33, 9.55], [1.71, 8.52, 1.61], [3.87, 4.51, 8.46], [2.87, 10.27, 8.11], [7.75, 2.08, 9.47], [4.18, 7.2, 7.15], [9.05, 8.19, 8.7], [6.69, 8.45, 8.18], [4.82, 7.02, 4.53], [7.57, 9.65, 6.82], [3.45, 5.2, 4.21], [9.03, 6.73, 7.06], [8.9, 4.17, 8.41], [2.29, 3.69, 9.31]], "Si": [[10.48, 10.89, 1.88], [7.61, 9.41, 4.0], [1.74, 7.64, 7.83], [1.29, 8.33, 0.02], [0.85, 2.59, 6.14], [5.42, 1.36, 2.61], [3.85, 2.63, 1.48], [6.17, 4.48, 3.4], [0.13, 1.72, 2.06], [10.33, 6.81, 2.38], [11.22, 9.92, 3.8], [6.24, 3.39, 7.49], [6.97, 7.95, 2.29], [8.85, 7.74, 0.89], [9.68, 8.69, 5.06], [8.06, 2.59, 0.81], [7.33, 6.35, 3.99], [11.09, 4.5, 4.67], [5.27, 0.88, 4.88], [10.14, 2.42, 4.0], [1.47, 4.77, 6.39], [4.14, 8.26, 4.09], [2.04, 2.68, 2.91], [0.27, 5.05, 1.66], [0.91, 8.07, 2.97], [1.71, 6.03, 0.08], [6.87, 4.28, 11.07], [1.34, 4.84, 9.41], [1.41, 10.7, 5.36], [10.73, 3.59, 9.87], [3.59, 6.13, 1.48], [8.53, 0.03, 3.07], [8.18, 3.38, 3.0], [7.49, 1.68, 4.55], [2.39, 1.47, 4.85], [0.14, 9.33, 8.17], [5.57, 9.86, 5.15], [4.65, 8.16, 1.8], [2.18, 8.48, 5.65], [10.42, 9.32, 0.16], [10.31, 3.26, 0.8], [9.61, 6.39, 4.53], [8.42, 6.02, 10.69], [5.16, 4.51, 1.31], [0.28, 0.4, 8.99], [2.14, 0.37, 10.39]]}}, "density": {"method": "It's an input.", "g_per_cm3": 2.08}, "pressure": {"method": "The static pressure at that density, in r²SCAN+rVV10 by our DFT code.", "known_error": "It was within 1.5 GPa of VASP's in 19 films. It depends on the quench, and isn't a prediction of a deposited film's stress.", "gpa": 4.7}, "thermal_conductivity": {"method": "Calculated by the harmonic theory of Allen and Feldman, in r²SCAN+rVV10 without spin, by our plane-wave PAW DFT code. That relaxed the cell's atoms again at its volume, to 0.003 eV/Å, and found its force constants by perturbation theory, at 500 eV and the k-point (¼, ¼, ¼). They were interpolated to 4×4×4 wavevectors, with the long-ranged forces of the Born charges. A mode's diffusivity sums its couplings to the others by the heat flux, and we gave that sum's delta function a Gaussian's standard deviation of 1.6 meV, which is four spacings of the lower half of the modes. The modes have Bose–Einstein statistics, and the structure is frozen at every temperature. Anharmonicity, the long free paths of sound waves, any electrons' heat and a film's interfaces are left out.", "known_error": "It failed its check, and can read far too low. For 17 films of silicon nitride, silicon and carbon at room temperature, it gave a median 0.7 of the measured value, and 0.4 to 1.0 for eight in ten. It told them apart no better than one constant does. Hydrogenated silicon came out at a third of the measured value, and a bulk diamond-like carbon at under a tenth. Three carbon films read 0.8 to 1.5 at room temperature, and 0.4 to 0.9 at 100 K.", "cautions": ["Some of these results are doubtful; see the notes after them."], "at_300_k_w_per_m_k": 0.532, "along_x_y_and_z_at_300_k_w_per_m_k": [0.493, 0.593, 0.509], "by_temperature_w_per_m_k": {"100 K": 0.315, "150 K": 0.408, "200 K": 0.467, "250 K": 0.505, "300 K": 0.532, "400 K": 0.565, "500 K": 0.583, "600 K": 0.594}, "notes_on_the_results": {"cautions": ["In this cell, halving or doubling the Gaussian changes the value at 100 K by 11%."]}}, "dielectric_response": {"method": "Perturbation theory in r²SCAN+rVV10 by our DFT code, on a shifted 2×2×2 mesh, with the ions' part from the harmonic modes at Γ. One soft mode can dominate that part in a cell.", "known_error": "These weren't checked against measurements, and defect levels in a quenched cell's gap can inflate them. In 16 cells the electronic constant was a median 7% above that of a method in VASP, and the static one 11%.", "electronic_dielectric_constant": 12.6, "static_dielectric_constant": 15.3, "mean_born_charges_e": {"B": -0.31, "H": -0.39, "Si": 0.59}}, "run_times": ["r²SCAN+rVV10 relaxation, perturbation theory with a field and Allen–Feldman sums in our DFT code (124 atoms): 774 s on 16 vCPUs (AMD EPYC)."]}